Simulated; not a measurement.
{"formula": "Ta4Nb7", "space_group": "P-1", "property": "electric field gradients and quadrupole couplings", "method": {"name": "r²SCAN", "program": "dft", "known_error": "In our tests on 74 crystals, 83 quadrupole couplings of various elements lay typically 10% from the measured ones, and within 25% four times in five, though small ones can be far off."}, "notes": ["Spin–orbit coupling is left out, which can move the gradients at and beside Ta. In our tests it moved some heavy elements' by next to nothing, and Bi's in Bi₂Se₃ by over half."], "caution": "Some of these results are doubtful; see the notes after them.", "structure": {"cell": {"a": 2.87, "b": 7.194, "c": 9.759, "alpha": 92.16, "beta": 95.65, "gamma": 97.67}, "sites": [["Ta", "2i", 0.0994, 0.8193, 0.4547], ["Ta", "2i", 0.1881, 0.6358, 0.9094], ["Nb", "1a", 0, 0, 0], ["Nb", "2i", 0.2899, 0.4549, 0.3634], ["Nb", "2i", 0.3691, 0.273, 0.8179], ["Nb", "2i", 0.4487, 0.0916, 0.2728]], "relaxed_in": "r²SCAN", "starting_structure": "a guess, made by putting other elements into another crystal's structure, and relaxing or resizing it with learned potentials"}, "values": {"sites": null}, "ground_state": {"method": "r²SCAN", "program": "dft", "energy_above_hull_meV_per_atom": 4, "magnetic_order": "none"}, "notes_on_the_results": {"notes": ["The gradients are for atoms at rest. Vzz is the tensor's principal value of largest size, in 10²¹ V/m², and η its asymmetry. C_Q is the size of eQVzz/h, for ⁹³Nb, which has spin 9/2 and Q = −320 mb (Stone, IAEA, INDC(NDS)-0833, 2021). A site's number counts its element's sites in the structure's order. None is given as a value, since a gradient at Nb didn't settle.", "At Nb1, Vzz = −1.47 towards a neighbouring Ta and η = 0.51, so ⁹³Nb has C_Q = 11.4 MHz and its highest NQR line at 1.85 MHz. A coarser mesh of k-points changes it by 12%.", "The gradient at Nb2 didn't settle, since its Vzz of about −0.47 changes by 0.27 on a coarser mesh of k-points.", "At Nb3, Vzz = −1.38 at 81° to its shortest bond (to Nb) and η = 0.73, so ⁹³Nb has C_Q = 10.7 MHz and its highest NQR line at 1.70 MHz. A coarser mesh of k-points changes it by 16%.", "The gradient at Nb4 didn't settle, since its Vzz of about −1.17 changes by 0.32 on a coarser mesh of k-points.", "By Löwdin's projections, Nb1's d orbitals hold 4.37 electrons, and dxy + dx²−y² − (dxz + dyz)/2 − dz² is −0.03, with z along the axis of Vzz; Nb3's d orbitals hold 4.38 electrons, and dxy + dx²−y² − (dxz + dyz)/2 − dz² is −0.02, with z along the axis of Vzz. These counts move charge from anions to cations, so they compare only between sites with like neighbours, and to about 0.03 electron. A positive imbalance makes Vzz more positive, but uneven p orbitals, which aren't counted, often outweigh it.", "Vzz at other sites: Ta1 −3.35 (with η = 0.86, so of unsure sign), Ta2 −2.99 (with η = 0.89, so of unsure sign).", "At another element's site that isn't called unsure, a coarser mesh of k-points may change the gradient by up to a quarter, or by 0.04 × 10²¹ V/m² where it is small."]}, "run_times": {"this_property": ["r²SCAN single point with electric field gradients, 2 runs (11 atoms): 21 s (510 k-points) and 37 s (1,056 k-points) on 16 vCPUs (AMD EPYC).", "r²SCAN single point (11 atoms, 510 k-points): 28 s on 16 vCPUs (AMD EPYC).", "Together these used 23 vCPU-minutes."]}}